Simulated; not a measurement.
{"formula": "Ag2Nb2(P2O7)3", "space_group": "P6_3/m", "property": "relaxed structure and formation energy", "method": {"name": "r²SCAN", "program": "dft", "known_error": "On oxides and halides in our tests, it missed measured formation enthalpies by 0.07 eV per atom and volumes by 1% on average. Its competing phases and elements may have used any of our builds. Put on one zero, their energies agreed within 0.13 meV per atom in nine of ten, but about one magnetic run in fifty ended in another state."}, "notes": ["The hull is built from a list of measured and predicted phases of these elements, in the same method. Most of those were relaxed by a learned potential and then loosely by DFT, which in a few left the potential's cell as it was.", "In our tests the cohesive energies of 22 transition metals missed by 0.4 eV per atom on average, and a compound carries its elements' errors in proportion.", "A label such as Ag1 counts that element's sites, in the structure's order.", "The formation energy is relative to fcc Ag, bcc Nb, black P (measured enthalpies usually start from red P or else from white P, which lies higher) and O₂ molecules.", "Our list of phases has no other structure of this formula, so none was compared.", "r²SCAN puts Cu's and Ag's filled d levels too high, so such a compound's gap is typically 0.8 to 1.5 eV too narrow, and can close."], "structure": {"cell": {"a": 9.076, "c": 12.809}, "sites": [["Ag", "2a", 0, 0, 0.25], ["Ag", "2b", 0, 0, 0], ["Nb", "4f", "1/3", "2/3", 0.0213], ["P", "12i", 0.0201, 0.3653, 0.635], ["O", "6h", 0.4438, 0.3963, 0.25], ["O", "12i", 0.059, 0.2263, 0.6276], ["O", "12i", 0.1378, 0.5222, 0.5689], ["O", "12i", 0.1665, 0.6876, 0.1085]], "relaxed_in": "r²SCAN", "before_relaxation": {"source": "a guess, made by putting other elements into another crystal's structure, and relaxing or resizing it with learned potentials", "space_group": "P6_3/m", "cell": {"a": 9.208, "c": 12.809}, "sites": [["Ag", "2a", 0, 0, 0.25], ["Ag", "2b", 0, 0, 0], ["Nb", "4f", "1/3", "2/3", 0.0202], ["P", "12i", 0.0172, 0.3657, 0.6349], ["O", "6h", 0.4446, 0.3945, 0.25], ["O", "12i", 0.0407, 0.2194, 0.6278], ["O", "12i", 0.1412, 0.5175, 0.5691], ["O", "12i", 0.1638, 0.6754, 0.1086]]}}, "values": {"formation_energy_eV_per_atom": -2.268, "energy_above_hull_meV_per_atom": 0, "cohesive_energy_eV_per_atom": 5.45, "band_gap_eV": 1.39, "gap_is_direct": true, "least_direct_gap_eV": 1.39, "density_g_per_cm3": 3.36, "volume_Å3_per_atom": 14.74, "magnetic_order": "none", "dimensions_of_bonding": 3, "is_polar": false, "nearest_neighbours_Å": {"P–O": 1.47, "Nb–O": 1.97, "Ag–O": 2.42}, "neighbours": {"Ag1": "6 O at 2.42 Å [AgO₆ trigonal prism]", "Ag2": "6 O at 2.47 Å [AgO₆ octahedron, angles 81 to 99°]", "Nb": "6 O at 1.97 Å [NbO₆ octahedron, angles 85 to 95°]", "P": "4 O at 1.47 to 1.60 Å", "O1": "2 P at 1.60 Å (134° apart)", "O2": "1 P at 1.47 Å and 2 Ag at 2.42 and 2.47 Å", "O3 and O4": "1 P at 1.54 to 1.55 Å and 1 Nb at 1.97 Å (P–O–Nb 150 to 156°)"}, "shortest_distances_of_other_pairs_Å": {"Ag–Ag": 3.2}, "lowest_mixture_of_other_formulas": [{"formula": "Nb5O2(PO4)7", "space_group": "C2/c", "share_of_atoms": 0.542, "formation_energy_eV_per_atom": -2.613}, {"formula": "AgPO3", "space_group": "P2_1/c", "share_of_atoms": 0.323, "formation_energy_eV_per_atom": -1.708, "structure_is_from": "the Materials Project"}, {"formula": "P2O5", "space_group": "Pnma", "share_of_atoms": 0.136, "formation_energy_eV_per_atom": -2.118, "structure_is_from": "the Materials Project"}], "energy_above_that_mixture_meV_per_atom": -14}, "notes_on_the_results": {"notes": ["DFT reaches this structure both by itself and after a learned potential has taken the relaxation's first steps. No distortion of lower symmetry was looked for, except any that an order of spins or orbitals brings, so the crystal may be unstable against one.", "Through its 6 O, each Ag shares faces with 2 Ag, and corners with 6 P. Through its 6 O, Nb shares corners with 6 P. Through its 4 O, P shares corners with 2 Ag, 2 Nb and 1 P (P–O–P 134°).", "The relaxed crystal is itself among the listed phases, one built by analogy with a form of Na₂Nb₂P₆O₂₁.", "No moments survive from a start with parallel spins.", "The band gap is direct, at Γ."]}, "run_times": {"relaxation_and_ground_state": ["The learned potential PET-MAD, first guess at the structure, which DFT may not use (62 atoms): 18 s on 4 vCPUs (AMD EPYC).", "r²SCAN single point, 3 runs (62 atoms): from 14 s (48 k-points) to 19 s (18 k-points, spin-polarised) on 16 vCPUs (AMD EPYC), summing to 51 s.", "r²SCAN relaxation, 2 runs (62 atoms, 18 k-points, 7 steps): 21 to 25 s each on 16 vCPUs (AMD EPYC).", "r²SCAN single point with band energies, 2 runs (62 atoms, 18 k-points): 18 s (bands at 10 k-points) and 36 s (bands at 36 k-points) on 16 vCPUs (AMD EPYC).", "Together these used 41 vCPU-minutes."]}}